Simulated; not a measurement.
{"formula": "Sc2CoPt", "space_group": "P4/mmm", "property": "magnetocrystalline anisotropy and orbital moments", "method": {"name": "r²SCAN with spin–orbit coupling, in the projected form, by second variation, summed by tetrahedra", "program": "dft", "known_error": "On 20 ferromagnetic metals in our tests, given their measured structures and orders, it had the measured easy direction for 16 and the anisotropy constant within a factor of two for 10, but another order can reverse its sign. r²SCAN has no unique form for spins that can tilt. On 60 random magnets with small cells, in the DFT code but with smearing, older PAW data and coarser k-meshes, the spin–orbit part in its multicollinear form, which we trust less, differed from the projected form's by a median of 21%, and had the other sign for 6. In the projected form, second variation came within 10% of self-consistent runs for 56 of the 58 of those that had both."}, "notes": ["With so heavy an element, second variation can be a third off a self-consistent result.", "The anisotropy is for 0 K, and includes the dipolar energy. We haven't tested the orbital moments against measurements.", "The remaining notes are on the crystal's structure and ground state.", "r²SCAN puts the magnetic metals Cr, Fe and Co too low in energy beside many of their compounds, so one that has been made can seem unstable, most of all where that element is among its competing phases.", "r²SCAN can give a metal moments that are too large, or that the real one lacks, and can choose the wrong order."], "caution": "Some of these results are doubtful; see the notes after them.", "values": {"anisotropy_constant_MJ_per_m3": 0.22, "anisotropy_energy_meV_per_magnetic_atom": 0.09, "easy_axis": "c", "direction_is_clear_of_the_k_point_error": false, "spin_magnetisation_T": 0.11, "orbital_moments_μB": {"spins along c": {"Sc": -0.003, "Co": 0.048, "Pt": 0.005}, "spins along a": {"Sc": -0.009, "Co": 0.05, "Pt": 0.022}}}, "structure": {"cell": {"a": 3.235, "c": 6.373}, "sites": [["Sc", "2g", 0, 0, 0.2401], ["Co", "1c", 0.5, 0.5, 0], ["Pt", "1d", 0.5, 0.5, 0.5]], "relaxed_in": "r²SCAN", "starting_structure": "a calculated one from the Alexandria database"}, "ground_state": {"method": "r²SCAN", "program": "dft", "energy_above_hull_meV_per_atom": 9, "magnetic_order": "ferromagnetic"}, "notes_on_the_results": {"notes": ["Spin–orbit coupling is added to the collinear state by second variation. In r²SCAN the spin moments within atomic spheres are Sc −0.18, Co 1.42, Pt 0.04 μB.", "The easy axis comes out as c. Spins at right angles to it, along a, cost 0.090 meV per magnetic atom more, so K = 0.215 MJ/m³, to within about 0.164 from the k-points and how they are summed. K is too near its error, so which direction is easier isn't settled.", "In meV per magnetic atom, the energy along a less that along c is made of +0.117 from spin–orbit coupling in second variation with smearing, −0.022 from removing the smearing and −0.006 from the dipolar fields between the atoms (without a sample's shape). Half the change in each element's spin–orbit energy is Sc −0.017, Co +0.011, Pt +0.118. That splits what two elements cause together equally between them, and would add up to the first part if second order were exact.", "Orbital moments are means over a site's atoms, projected on orthogonalised (Löwdin) atomic orbitals, in second variation, and positive where parallel to the atom's spin.", "The anisotropy field 2|K|/M would be 4.8 T and the hardness 4.62, but no field, magnetic hardness or energy product is given as a value, since K's sign isn't settled.", "The dipolar part is summed over the spin density of the run without spin–orbit coupling. It leaves out each atom's field on itself, taking an atom to be all the points that lie nearest to it. With touching spheres as the atoms, it would be −0.005 meV per magnetic atom, in place of −0.006.", "In its projected form, r²SCAN sees the spin density only along the direction that is being tested, so a tilt of the spins away from that direction has no exchange field.", "The finest k-mesh has 13,824 points. The directions' energies are summed on it by tetrahedra, which have no smearing but converge more slowly with the k-mesh. The density, the spin and orbital moments and the elements' shares have a Gaussian smearing of 0.1 eV. The PAW data and the cutoff, of 627 eV, are the defaults of the DFT code.", "The remaining notes are on the crystal's structure and ground state.", "The crystal lies 9 meV per atom above another structure of this formula, one from the Materials Project in space group Fm-3m."]}, "run_times": {"this_property": ["r²SCAN single point (4 atoms, 512 k-points, spin-polarised): 10 s on 4 vCPUs (Intel Xeon).", "NumPy and SciPy, dipolar sum over the spin density: 2 s on 4 vCPUs (Intel Xeon).", "r²SCAN single point with force-theorem magnetic anisotropy, continued from the converged state, 2 runs (4 atoms, 512 k-points, spin-polarised): 89 s (4,096-point k-mesh for the non-self-consistent bands) and 2.2 min (13,824-point k-mesh for the non-self-consistent bands) on 4 vCPUs (Intel Xeon).", "Together these used 16 vCPU-minutes."]}}